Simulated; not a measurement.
{"formula": "Ce3Ni2B2N3", "space_group": "I4/mmm", "property": "surface energy and work function", "of": {"face": "(1 0 3)", "terminations": ["Ce, with Ce at 0.37 Å and Ni at 0.79 Å beneath it as cut", "Ce, with Ni at 0.42 Å beneath it as cut"]}, "method": {"name": "r²SCAN on a slab", "program": "dft", "known_error": "In our r²SCAN tests on four faces of Fe and Ni, work functions were 0.25 to 1.0 eV too low, and Fe's mean surface energy matched measurement; other magnets' are untested."}, "notes": ["The slab was started in the crystal's magnetic order, and no other was tried at the face.", "Its f electrons can settle in other orbitals than the crystal's, which isn't checked directly. In our tests that moved a metal's surface energy by about 0.1 J/m², and made an oxide's far too high.", "The surface stress is rough: in our test on one face of a metal, it went from 0.8 to 1.9 N/m with the mesh and the thickness.", "The moments are sizes, for each element's outermost atoms, however deep those lie. Each is within a sphere whose radius is about 0.4 of its atom's shortest bond, so a change in that bond at the face changes the value by that alone.", "The cut breaks 17.1 Ce–Ce (3.58 to 3.62 Å), 17.1 Ce–N (2.43 to 2.53 Å), 14.6 Ce–Ni (3.06 Å), 4.9 Ni–B (2.14 Å) and 4.9 Ni–Ni (2.53 Å) bonds per nm², besides 9.8 Ce–B (2.85 Å) contacts, for the two new faces together.", "The slab's two sides differ, so its energy and stress are their means, and any pair of numbers is in the order of the terminations.", "The slab is bare and stoichiometric. A learned potential (PET-OMat) chose its cut and starting positions, from which r²SCAN relaxed it, with its middle held. A reconstruction may have been missed, and no other thickness was tried.", "The remaining notes are on the crystal's structure and ground state.", "r²SCAN leaves the 4f electron of trivalent Ce at the Fermi level, which can make an insulator a metal. A partly filled 4f shell has several states in r²SCAN, and a calculation can end in one that is up to 0.1 eV per atom above the lowest.", "r²SCAN can give a metal moments that are too large, or that the real one lacks, and can choose the wrong order."], "caution": "Some of these results are doubtful; see the notes after them.", "structure": {"cell": {"a": 3.577, "c": 20.243}, "sites": [["Ce", "2a", 0, 0, 0], ["Ce", "4e", 0, 0, 0.3724], ["Ni", "4d", 0, 0.5, 0.25], ["B", "4e", 0, 0, 0.1923], ["N", "2b", 0, 0, 0.5], ["N", "4e", 0, 0, 0.1198]], "relaxed_in": "r²SCAN", "starting_structure": "a calculated one from the Materials Project", "slab": {"atoms": 40, "thickness_A": 12.6, "surface_cell": {"a": 3.58, "b": 11.59, "gamma": 98.9}}}, "values": {"mean_surface_energy_J_per_m2": 1.97, "work_function_eV": [2.71, 2.83], "mean_tensile_surface_stress_averaged_over_directions_N_per_m": 0.0, "outer_atoms_move_out_from_slab_middle_A": [{"Ce": -0.08}, {"Ce": -0.07}], "moment_within_spheres_of_topmost_atoms_μB": [{"Ce": 0.94}, {"Ce": 0.91}], "their_moment_within_spheres_in_the_crystal_μB": [{"Ce": 0.49}, {"Ce": 0.51}]}, "ground_state": {"method": "r²SCAN", "program": "dft", "energy_above_hull_meV_per_atom": 0, "magnetic_order": "ferromagnetic", "kind_of_order_is_decided_in_this_method": false}, "notes_on_the_results": {"notes": ["Those differ slightly, which adds to the error of any difference between the runs, and can by itself fail a check.", "Another cut of this face, which the learned potential puts about as low or lower, wasn't calculated to the end or failed a check.", "The remaining notes are on the crystal's structure and ground state.", "The magnetic order is undecided, since the lowest states are too close to rank with confidence."]}, "run_times": {"this_property": ["The learned potential PET-OMat, first guess at the structure, which DFT may not use (10 atoms): 7 s on 4 vCPUs (Intel Xeon).", "The learned potential PET-OMat, screening and relaxations of candidate slabs, 4 runs: from 65 s (at most 96 atoms, 1 face) to 3.2 min (at most 96 atoms, 12 faces) on 16 vCPUs (AMD EPYC), summing to 7.2 min.", "r²SCAN relaxation in a fixed cell, 4 runs (spin-polarised, cell with vacuum): from 43 s (20 atoms, 121 k-points, 4 steps) to 15 min (40 atoms, 44 k-points, 7 steps) on 16 vCPUs (Intel Xeon), summing to 37 min.", "r²SCAN single point, 8 runs (spin-polarised): from 73 s (20 atoms, 256 k-points, cell with vacuum) to 8.8 min (60 atoms, 48 k-points, cell with vacuum) on 16 vCPUs (Intel Xeon), summing to 37 min.", "r²SCAN relaxation in a fixed cell, with its SCF unconverged (80 atoms, 22 k-points, spin-polarised, cell with vacuum): 2.7 h on 16 vCPUs (Intel Xeon).", "r²SCAN relaxation in a fixed cell, out of memory (80 atoms, 22 k-points, spin-polarised, cell with vacuum): 3 s on 32 vCPUs (Intel Xeon).", "r²SCAN relaxation in a fixed cell (80 atoms, 22 k-points, spin-polarised, cell with vacuum, 9 steps): 6.0 h on 16 vCPUs (Intel Xeon).", "r²SCAN single point, with its SCF unconverged, 2 runs (80 atoms, 48 k-points, spin-polarised, cell with vacuum): 80 min to 1.8 h each on 32 vCPUs (Intel Xeon).", "r²SCAN single point, out of memory (80 atoms, 48 k-points, spin-polarised, cell with vacuum): 3 s on 32 vCPUs (Intel Xeon).", "Together these used 260 vCPU-hours.", "These runs were for 5 cuts of its faces together."]}}